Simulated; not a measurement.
{"series": "On the (111) face of a bixbyite oxide, a metal atom takes 3 HCOO", "what_changes": "the compound", "about": "These values are gathered from the members' own records, and the series may have further members that aren't given here. A pair of members is compared in the methods that have both. The methods disagree on it if two put it in opposite orders, each by more than any stated margin, and it's otherwise too close to tell if one is within that margin. Signs are counted likewise. A percentage is null where the mean size is within the margin. Agreement between methods doesn't show that they're right.", "quantities": [{"quantity": "the energy to take up the last ligand from its acid, in eV", "methods_and_checks": ["A model of a step in thermal atomic layer etching. Materials and reagents are varied systematically, so this pair needn't be a known or workable etch. Each value is the energy of its equation's right side less the left, so a large positive one is a very unfavourable step. What isn't in square brackets is a gas. Each gas is the one written molecule, though some would condense or form dimers, as those of Al and Ga do strongly. Plane-wave PAW DFT, with no zero-point terms. Learned potentials proposed the structures, r²SCAN+rVV10 converged them, and any other method is a single point on those. RPBE has no dispersion term, so can put a state that dispersion binds, as it does a large adsorbed molecule, far too high. This sort missed our check against whether acetylacetone etches oxide powders continuously, a little or not at all, which tests only an order. Over 9 cases, the energy of an atom's whole removal from one flat face in r²SCAN+rVV10 put 7 of 20 like pairs (35%) in the measured order, where the mark was 75% and chance gives 50%. So these energies alone don't tell which oxides an acid etches. No other acid was tested. Split afterwards, 4 of 6 pairs of one valence were right, but only 3 of the other 14. The likely reason is that these energies lack the entropy of the gas that is used up, and so favour a metal that takes more ligands. With two or more ligands on the atom, one search alone can miss a far lower form. "], "members": [{"member": "In₂O₃", "note": "[In with 2 HCOO, 2 H] + HCOOH → [In with 3 HCOO, 3 H]. With 2 HCOO, 1 of the surface's own O has changed site. That state's energy includes this, on which the methods can differ much. With 3 HCOO, 2 of the surface's own O have changed site. That state's energy includes this, on which the methods can differ much. By a learned potential, the surface with 3 HCOO on its In atom and 3 H on its O atoms is metastable by about 1.1 eV.", "r²SCAN+rVV10": -1.34, "HSE06-D3(BJ)": -1.09, "rev-vdW-DF2": -0.93, "RPBE": 0.03, "ωB97M-V": -1.37}, {"member": "Sc₂O₃", "note": "[Sc with 2 HCOO, 2 H] + HCOOH → [Sc with 3 HCOO, 3 H]. With 2 HCOO, 1 of the surface's own O has changed site. That state's energy includes this, on which the methods can differ much. With 3 HCOO, 2 of the surface's own O have changed site. That state's energy includes this, on which the methods can differ much. By a learned potential, the surface with 3 HCOO on its Sc atom and 3 H on its O atoms is metastable by about 0.6 eV.", "r²SCAN+rVV10": -1.8, "HSE06-D3(BJ)": -1.61, "rev-vdW-DF2": -1.49, "RPBE": -0.57, "ωB97M-V": -1.82}, {"member": "Y₂O₃", "note": "[Y with 2 HCOO, 2 H] + HCOOH → [Y with 3 HCOO, 3 H]. With 2 HCOO, 1 of the surface's own O has changed site. That state's energy includes this, on which the methods can differ much. With 3 HCOO, 2 of the surface's own O have changed site. That state's energy includes this, on which the methods can differ much. By a learned potential, the surface with 2 HCOO on its Y atom and 2 H on its O atoms is metastable by about 0.8 eV.", "r²SCAN+rVV10": -2.46, "HSE06-D3(BJ)": -2.31, "rev-vdW-DF2": -2.16, "RPBE": -1.37, "ωB97M-V": -2.49}], "agreement": {"margin": 0.03, "all methods but RPBE": {"on_each_member's_sign": {"agree": 3, "disagree": 0}, "on_each_pair's_order": {"agree": 3, "disagree": 0}}, "all methods": {"on_each_member's_sign": {"agree": 2, "disagree": 0, "too_close_to_tell": 1}, "on_each_pair's_order": {"agree": 3, "disagree": 0}}, "HSE06-D3(BJ) against r²SCAN+rVV10": {"on_each_member's_sign": {"agree": 3, "disagree": 0}, "on_each_pair's_order": {"agree": 3, "disagree": 0}, "mean_difference": 0.197, "mean_absolute_difference_as_percent_of_the_mean_size": 10.5, "mean_absolute_difference_in_changes_between_members_as_percent_of_their_mean_size": 8.9}, "rev-vdW-DF2 against r²SCAN+rVV10": {"on_each_member's_sign": {"agree": 3, "disagree": 0}, "on_each_pair's_order": {"agree": 3, "disagree": 0}, "mean_difference": 0.34, "mean_absolute_difference_as_percent_of_the_mean_size": 18.2, "mean_absolute_difference_in_changes_between_members_as_percent_of_their_mean_size": 9.8}, "ωB97M-V against r²SCAN+rVV10": {"on_each_member's_sign": {"agree": 3, "disagree": 0}, "on_each_pair's_order": {"agree": 3, "disagree": 0}, "mean_difference": -0.0267, "mean_absolute_difference_as_percent_of_the_mean_size": 1.4, "mean_absolute_difference_in_changes_between_members_as_percent_of_their_mean_size": 0.9}, "RPBE against r²SCAN+rVV10": {"on_each_member's_sign": {"agree": 2, "disagree": 0, "too_close_to_tell": 1}, "on_each_pair's_order": {"agree": 3, "disagree": 0}, "mean_difference": 1.23, "mean_absolute_difference_as_percent_of_the_mean_size": 65.9, "mean_absolute_difference_in_changes_between_members_as_percent_of_their_mean_size": 25.0}}}, {"quantity": "the energy for the atom to leave with its ligands, in eV", "methods_and_checks": ["A model of a step in thermal atomic layer etching. Materials and reagents are varied systematically, so this pair needn't be a known or workable etch. Each value is the energy of its equation's right side less the left, so a large positive one is a very unfavourable step. What isn't in square brackets is a gas. Each gas is the one written molecule, though some would condense or form dimers, as those of Al and Ga do strongly. Plane-wave PAW DFT, with no zero-point terms. Learned potentials proposed the structures, r²SCAN+rVV10 converged them, and any other method is a single point on those. RPBE has no dispersion term, so can put a state that dispersion binds, as it does a large adsorbed molecule, far too high. This sort missed our check against whether acetylacetone etches oxide powders continuously, a little or not at all, which tests only an order. Over 9 cases, the energy of an atom's whole removal from one flat face in r²SCAN+rVV10 put 7 of 20 like pairs (35%) in the measured order, where the mark was 75% and chance gives 50%. So these energies alone don't tell which oxides an acid etches. No other acid was tested. Split afterwards, 4 of 6 pairs of one valence were right, but only 3 of the other 14. The likely reason is that these energies lack the entropy of the gas that is used up, and so favour a metal that takes more ligands. With two or more ligands on the atom, one search alone can miss a far lower form. "], "members": [{"member": "In₂O₃", "note": "[In with 3 HCOO, 3 H] → [vacancy, 3 H] + In(HCOO)₃. With 3 HCOO, 2 of the surface's own O have changed site. That state's energy includes this, on which the methods can differ much. By a learned potential, the surface with 3 HCOO on its In atom and 3 H on its O atoms is metastable by about 1.1 eV.", "r²SCAN+rVV10": 4.2, "HSE06-D3(BJ)": 3.96, "rev-vdW-DF2": 3.14, "ωB97M-V": 4.43}, {"member": "Sc₂O₃", "note": "[Sc with 3 HCOO, 3 H] → [vacancy, 3 H] + Sc(HCOO)₃. With 3 HCOO, 2 of the surface's own O have changed site. That state's energy includes this, on which the methods can differ much. By a learned potential, the surface with 3 HCOO on its Sc atom and 3 H on its O atoms is metastable by about 0.6 eV.", "r²SCAN+rVV10": 5.67, "HSE06-D3(BJ)": 5.73, "rev-vdW-DF2": 4.94, "RPBE": 2.58, "ωB97M-V": 5.95}, {"member": "Y₂O₃", "note": "[Y with 3 HCOO, 3 H] → [vacancy, 3 H] + Y(HCOO)₃. With 3 HCOO, 2 of the surface's own O have changed site. That state's energy includes this, on which the methods can differ much.", "r²SCAN+rVV10": 6.9, "HSE06-D3(BJ)": 6.83, "rev-vdW-DF2": 6.18, "RPBE": 3.94, "ωB97M-V": 7.19}]}, {"quantity": "the energy of the whole removal from this site, in eV", "methods_and_checks": ["A model of a step in thermal atomic layer etching. Materials and reagents are varied systematically, so this pair needn't be a known or workable etch. Each value is the energy of its equation's right side less the left, so a large positive one is a very unfavourable step. What isn't in square brackets is a gas. Each gas is the one written molecule, though some would condense or form dimers, as those of Al and Ga do strongly. Plane-wave PAW DFT, with no zero-point terms. Learned potentials proposed the structures, r²SCAN+rVV10 converged them, and any other method is a single point on those. RPBE has no dispersion term, so can put a state that dispersion binds, as it does a large adsorbed molecule, far too high. This sort missed our check against whether acetylacetone etches oxide powders continuously, a little or not at all, which tests only an order. Over 9 cases, the energy of an atom's whole removal from one flat face in r²SCAN+rVV10 put 7 of 20 like pairs (35%) in the measured order, where the mark was 75% and chance gives 50%. So these energies alone don't tell which oxides an acid etches. No other acid was tested. Split afterwards, 4 of 6 pairs of one valence were right, but only 3 of the other 14. The likely reason is that these energies lack the entropy of the gas that is used up, and so favour a metal that takes more ligands. With two or more ligands on the atom, one search alone can miss a far lower form. "], "members": [{"member": "In₂O₃", "note": "[surface] + 3 HCOOH → [vacancy, 3 H] + In(HCOO)₃.", "r²SCAN+rVV10": -0.96, "HSE06-D3(BJ)": -0.72, "rev-vdW-DF2": -0.78, "RPBE": -0.71, "ωB97M-V": -0.82}, {"member": "Sc₂O₃", "note": "[surface] + 3 HCOOH → [vacancy, 3 H] + Sc(HCOO)₃.", "r²SCAN+rVV10": -0.61, "HSE06-D3(BJ)": -0.3, "rev-vdW-DF2": -0.44, "RPBE": -0.49, "ωB97M-V": -0.51}, {"member": "Y₂O₃", "note": "[surface] + 3 HCOOH → [vacancy, 3 H] + Y(HCOO)₃.", "r²SCAN+rVV10": -0.9, "HSE06-D3(BJ)": -0.71, "rev-vdW-DF2": -0.76, "RPBE": -0.99, "ωB97M-V": -0.83}], "agreement": {"margin": 0.03, "all methods but RPBE": {"on_each_member's_sign": {"agree": 3, "disagree": 0}, "on_each_pair's_order": {"agree": 2, "disagree": 0, "too_close_to_tell": 1}}, "all methods": {"on_each_member's_sign": {"agree": 3, "disagree": 0}, "on_each_pair's_order": {"agree": 2, "disagree": 1}}, "HSE06-D3(BJ) against r²SCAN+rVV10": {"on_each_member's_sign": {"agree": 3, "disagree": 0}, "on_each_pair's_order": {"agree": 2, "disagree": 0, "too_close_to_tell": 1}, "mean_difference": 0.247, "mean_absolute_difference_as_percent_of_the_mean_size": 30.0, "mean_absolute_difference_in_changes_between_members_as_percent_of_their_mean_size": 34.3}, "rev-vdW-DF2 against r²SCAN+rVV10": {"on_each_member's_sign": {"agree": 3, "disagree": 0}, "on_each_pair's_order": {"agree": 2, "disagree": 0, "too_close_to_tell": 1}, "mean_difference": 0.163, "mean_absolute_difference_as_percent_of_the_mean_size": 19.8, "mean_absolute_difference_in_changes_between_members_as_percent_of_their_mean_size": 11.4}, "ωB97M-V against r²SCAN+rVV10": {"on_each_member's_sign": {"agree": 3, "disagree": 0}, "on_each_pair's_order": {"agree": 2, "disagree": 0, "too_close_to_tell": 1}, "mean_difference": 0.103, "mean_absolute_difference_as_percent_of_the_mean_size": 12.6, "mean_absolute_difference_in_changes_between_members_as_percent_of_their_mean_size": 20.0}, "RPBE against r²SCAN+rVV10": {"on_each_member's_sign": {"agree": 3, "disagree": 0}, "on_each_pair's_order": {"agree": 2, "disagree": 1}, "mean_difference": 0.0933, "mean_absolute_difference_as_percent_of_the_mean_size": 18.6, "mean_absolute_difference_in_changes_between_members_as_percent_of_their_mean_size": 97.1}}}, {"quantity": "the energy of the whole removal from the bulk crystal, in eV", "methods_and_checks": ["A model of a step in thermal atomic layer etching. Materials and reagents are varied systematically, so this pair needn't be a known or workable etch. Each value is the energy of its equation's right side less the left, so a large positive one is a very unfavourable step. What isn't in square brackets is a gas. Each gas is the one written molecule, though some would condense or form dimers, as those of Al and Ga do strongly. Plane-wave PAW DFT, with no zero-point terms. Learned potentials proposed the structures, r²SCAN+rVV10 converged them, and any other method is a single point on those. RPBE has no dispersion term, so can put a state that dispersion binds, as it does a large adsorbed molecule, far too high. This sort missed our check against whether acetylacetone etches oxide powders continuously, a little or not at all, which tests only an order. Over 9 cases, the energy of an atom's whole removal from one flat face in r²SCAN+rVV10 put 7 of 20 like pairs (35%) in the measured order, where the mark was 75% and chance gives 50%. So these energies alone don't tell which oxides an acid etches. No other acid was tested. Split afterwards, 4 of 6 pairs of one valence were right, but only 3 of the other 14. The likely reason is that these energies lack the entropy of the gas that is used up, and so favour a metal that takes more ligands. With two or more ligands on the atom, one search alone can miss a far lower form. "], "members": [{"member": "In₂O₃", "note": "[In's share of the crystal] + 3 HCOOH → In(HCOO)₃ + 1.5 H₂O.", "r²SCAN+rVV10": 0.28, "HSE06-D3(BJ)": 0.42, "rev-vdW-DF2": 0.14, "RPBE": -0.4, "ωB97M-V": 0.36}, {"member": "Sc₂O₃", "note": "[Sc's share of the crystal] + 3 HCOOH → Sc(HCOO)₃ + 1.5 H₂O.", "r²SCAN+rVV10": 0.77, "HSE06-D3(BJ)": 1.02, "rev-vdW-DF2": 0.73, "RPBE": 0.19, "ωB97M-V": 0.82}, {"member": "Y₂O₃", "note": "[Y's share of the crystal] + 3 HCOOH → Y(HCOO)₃ + 1.5 H₂O.", "r²SCAN+rVV10": 0.51, "HSE06-D3(BJ)": 0.69, "rev-vdW-DF2": 0.48, "RPBE": -0.11, "ωB97M-V": 0.55}], "agreement": {"margin": 0.03, "all methods but RPBE": {"on_each_member's_sign": {"agree": 3, "disagree": 0}, "on_each_pair's_order": {"agree": 3, "disagree": 0}}, "all methods": {"on_each_member's_sign": {"agree": 1, "disagree": 2}, "on_each_pair's_order": {"agree": 3, "disagree": 0}}, "HSE06-D3(BJ) against r²SCAN+rVV10": {"on_each_member's_sign": {"agree": 3, "disagree": 0}, "on_each_pair's_order": {"agree": 3, "disagree": 0}, "mean_difference": 0.19, "mean_absolute_difference_as_percent_of_the_mean_size": 36.5, "mean_absolute_difference_in_changes_between_members_as_percent_of_their_mean_size": 22.4}, "rev-vdW-DF2 against r²SCAN+rVV10": {"on_each_member's_sign": {"agree": 3, "disagree": 0}, "on_each_pair's_order": {"agree": 3, "disagree": 0}, "mean_difference": -0.07, "mean_absolute_difference_as_percent_of_the_mean_size": 13.5, "mean_absolute_difference_in_changes_between_members_as_percent_of_their_mean_size": 22.4}, "ωB97M-V against r²SCAN+rVV10": {"on_each_member's_sign": {"agree": 3, "disagree": 0}, "on_each_pair's_order": {"agree": 3, "disagree": 0}, "mean_difference": 0.0567, "mean_absolute_difference_as_percent_of_the_mean_size": 10.9, "mean_absolute_difference_in_changes_between_members_as_percent_of_their_mean_size": 8.2}, "RPBE against r²SCAN+rVV10": {"on_each_member's_sign": {"agree": 1, "disagree": 2}, "on_each_pair's_order": {"agree": 3, "disagree": 0}, "mean_difference": -0.627, "mean_absolute_difference_as_percent_of_the_mean_size": 120.5, "mean_absolute_difference_in_changes_between_members_as_percent_of_their_mean_size": 20.4}}}]}